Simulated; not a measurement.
{"formula": "NaInI2", "space_group": "R3m", "property": "refractive index and optical absorption", "method": {"name": "r²SCAN+rVV10 by independent particles, moved to HSE06's gap, without excitons, local fields, phonons or spin–orbit coupling", "program": "dft", "known_error": "In our tests on 54 crystals with direct gaps over 1.2 eV, it missed the refractive index measured below the gap by 3% on average, while Abbe numbers were about a quarter too high, and absorption near the edge was often only half the measured."}, "notes": ["If p, d or f levels of I form a band edge, spin–orbit coupling mixes them, which can shrink the spread between polarisations.", "The onsets share the error of HSE06's gap. In our tests on 31 oxides and halides of Zn, Cd, Ga, In, Ge, Sn or Sb, HSE06's gap was nearly always narrower than the measured one, by 0.55 eV on average.", "Coordinates of k are in the reciprocal axes of the conventional cell.", "The remaining notes are on the crystal's structure and ground state.", "The gap of a halide in r²SCAN+rVV10 is typically 25 to 35% too narrow, by our tests.", "With spin–orbit coupling a gap in r²SCAN+rVV10 is usually too narrow, so it needn't be nearer the real one than the gap without."], "caution": "Some of these results are doubtful; see the notes after them.", "structure": {"cell": {"a": 4.537, "c": 24.735}, "sites": [["Na", "3a", 0, 0, 0], ["In", "3a", 0, 0, 0.1676], ["I", "3a", 0, 0, 0.4079], ["I", "3a", 0, 0, 0.5929]], "relaxed_in": "r²SCAN+rVV10", "starting_structure": "a calculated one from the Alexandria database"}, "values": {"refractive_index_at_long_wavelengths": 2.23, "electronic_permittivity": 4.99, "refractive_index_at_589_nm": 2.4, "refractive_index_at_589_nm_by_polarisation": {"across c": 2.35, "along c": 2.5}, "birefringence_at_long_wavelengths": 0.122, "birefringence_at_589_nm": 0.146, "abbe_number": 9.2, "onset_of_direct_absorption_at_1_per_μm_eV": 3.25, "onset_above_band_gap_eV": 0.59, "onset_of_direct_absorption_at_10_per_μm_eV": 3.32, "direct_absorption_at_589_nm_per_μm": 0, "efficiency_of_an_ideal_solar_cell_0.5_μm_thick_by_direct_absorption_percent": 2.2}, "ground_state": {"method": "r²SCAN+rVV10", "program": "dft", "energy_above_hull_meV_per_atom": 57, "magnetic_order": "none"}, "notes_on_the_results": {"notes": ["Every transition is moved up by 0.27 eV, which makes the least direct gap 3.15 eV, as in HSE06. The band gap in HSE06 is 2.65 eV, and without phonons nothing is absorbed between the two.", "The transition across r²SCAN+rVV10's least direct gap, at the zone-boundary point k = (0, 0, 1.5), is allowed: its Kane energy 2|p|²/m is 2.85 eV, as a mean over polarisations (0.00 across c and 8.6 along c).", "Some polarisation reaches 1 per μm at 3.17 eV, and at 3.26 eV all of them do, a spread of 0.09 eV. By axis, it is first reached at 3.26 eV across c and 3.17 eV along c.", "Up to 10 eV, the mean ε₂, smoothed by 0.1 eV, has peaks of 4.7 at 3.5 eV, 12 at 4.9 eV and 4.9 at 7.7 eV.", "Sunlight (AM1.5G) offers 4.5 mA/cm² above the band gap of 2.65 eV, of which a film 500 nm thick on a mirror, with no reflection at its front, absorbs 1.0 by direct transitions. With only the radiative loss of a perfect absorber with that gap, a film's efficiency would be 2.2%. With so indirect a gap a real film also absorbs with a phonon's help, as silicon does, and could be far more efficient.", "Spin–orbit coupling, which is left out, narrows the least direct gap by 0.13 eV, and may move the onsets by as much.", "The remaining notes are on the crystal's structure and ground state.", "Another structure of this formula, one from Alexandria in space group R-3m, lies 12 meV per atom below the crystal."]}, "run_times": {"this_property": ["HSE06 single point with band energies (4 atoms, 64 k-points, bands at 5 k-points): 27 s on 16 vCPUs (Intel Xeon).", "r²SCAN+rVV10 single point with independent-particle optics (4 atoms, 108 k-points, 54 bands, k·p interpolation between the k-points): 26 s on 4 vCPUs (Intel Xeon).", "r²SCAN+rVV10 single point with independent-particle optics (4 atoms, 108 k-points, 1 k-point for the optics, 11 empty bands): 16 s on 4 vCPUs (Intel Xeon).", "Together these used 10 vCPU-minutes."]}}